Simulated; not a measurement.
{"formula": "Ba2SnSbAs", "space_group": "P2_1/m", "property": "Bader charges", "method": {"name": "r²SCAN+rVV10, with Bader's analysis of the density", "program": "our DFT code", "known_error": "In our tests on over 100 crystals, our DFT code's and VASP's mean charges of an element differed by 0.01 e in the median, and by about 0.3 e at most, in perchlorates, where our DFT code's match a calculation with all the electrons."}, "notes": ["Sites are numbered by element in the order of the structure's list, and are given only where an element's atoms differ by 0.05 e or more.", "A Bader charge is not an oxidation state: in a salt it's usually smaller, and in an alloy it also counts how the atoms share the space.", "Our own script averages the atoms' charges, and gives any maximum of the density on a bond between two like atoms of a non-metal or metalloid to those atoms.", "The values leave out spin–orbit coupling."], "caution": "The crystal's structure or ground state is in some doubt; see the notes after the results.", "values": {"mean_charges_e": {"Ba": 1.3, "Sn": -0.06, "Sb": -1.03, "As": -1.51}, "charges_of_unlike_sites_e": {"Ba1": 1.35, "Ba2": 1.26}, "mean_basin_volumes_Å3": {"Ba": 31.4, "Sn": 36.2, "Sb": 51.3, "As": 41.4}}, "structure": {"cell": {"a": 7.517, "b": 4.628, "c": 11.567, "beta": 107.7}, "sites": [["Ba", "2e", 0.1732, 0.25, 0.3837], ["Ba", "2e", 0.7651, 0.25, 0.0085], ["Sn", "2e", 0.315, 0.25, 0.7782], ["Sb", "2e", 0.6734, 0.25, 0.3732], ["As", "2e", 0.9818, 0.25, 0.8183]], "relaxed_in": "r²SCAN+rVV10", "starting_structure": "a calculated one from the Alexandria database"}, "ground_state": {"method": "r²SCAN+rVV10", "program": "our DFT code", "energy_above_hull_meV_per_atom": 58, "magnetic_order": "none"}, "notes_on_the_results": {"notes": ["The remaining notes are on the crystal's structure and ground state.", "In r²SCAN+rVV10, a gap as narrow as this crystal's is often half the real one, or less."]}, "run_times": {"this_property": ["Our DFT code, r²SCAN+rVV10 single point with Bader charges (10 atoms, 270 k-points): 27 s on 16 vCPUs (AMD EPYC)."]}}